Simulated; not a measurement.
{"formula": "Ti2CoAg", "space_group": "P4/mmm", "property": "Bader charges", "method": {"name": "r²SCAN, with Bader's analysis of the density", "program": "our DFT code", "known_error": "In our tests on over 100 crystals, our DFT code's and VASP's mean charges of an element differed by 0.01 e in the median, and by about 0.3 e at most, in perchlorates, where our DFT code's match a calculation with all the electrons."}, "notes": ["A Bader charge is not an oxidation state: in a salt it's usually smaller, and in an alloy it also counts how the atoms share the space.", "Our own script averages the atoms' charges, and gives any maximum of the density on a bond between two like atoms of a non-metal or metalloid to those atoms.", "Electrons between the atoms, as in an electride, count as an atom's unless the density has a maximum there.", "The remaining notes are on the crystal's structure and ground state.", "r²SCAN puts the magnetic metals Cr, Fe and Co too low in energy beside many of their compounds, so one that has been made can seem unstable, most of all where that element is among its competing phases.", "r²SCAN can give a metal moments that are too large, or that the real one lacks, and can choose the wrong order."], "values": {"mean_charges_e": {"Ti": 1.17, "Co": -1.42, "Ag": -0.93}, "mean_basin_volumes_Å3": {"Ti": 11.2, "Co": 17.2, "Ag": 21.3}}, "structure": {"cell": {"a": 2.904, "c": 7.222}, "sites": [["Ti", "2g", 0, 0, 0.2132], ["Co", "1c", 0.5, 0.5, 0], ["Ag", "1d", 0.5, 0.5, 0.5]], "relaxed_in": "r²SCAN", "starting_structure": "a calculated one from the Alexandria database"}, "ground_state": {"method": "r²SCAN", "program": "our DFT code", "energy_above_hull_meV_per_atom": 117, "magnetic_order": "ferromagnetic"}, "run_times": {"this_property": ["Our DFT code, r²SCAN single point with Bader charges (4 atoms, 4,096 k-points, spin-polarised): 2.6 min on 4 vCPUs (Intel Xeon)."]}}